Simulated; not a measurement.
{"formula": "TlRa2SbO6", "space_group": "Fm-3m", "property": "optical response and colour of a metal", "method": {"name": "r²SCAN", "program": "dft", "known_error": "In our tests on 21 metals, its reflectance near 633 nm missed the measured one by 4 percentage points in the median, but by 19 to 28 in copper, TiN and AuAl₂, and in an earlier test by 38 in VN."}, "notes": ["The spectrum is that of independent particles, without local fields or spin–orbit coupling. The free electrons' damping isn't calculated, but taken as 0.1 eV. The transitions between bands are smeared by 0.1 eV, and their lifetimes, which would smooth peaks and dips, are left out.", "A reflectance is a flat surface's at normal incidence, and the colour is that of its mirror reflection in daylight. They and ε are means over polarisations. The film is free-standing and has that mean ε, and the sunlight is AM1.5G. The sphere is far smaller than the wavelength, and a value for a range is a mean over photon energy.", "The remaining notes are on the crystal's structure and ground state.", "Nearly all the compounds of Ra from which the hull is built are copies of like elements' compounds, so a missing competing phase is likelier than usual."], "caution": "Some of these results are doubtful; see the notes after them.", "structure": {"cell": {"a": 8.519}, "sites": [["Tl", "4a", 0, 0, 0], ["Ra", "8c", 0.25, 0.25, 0.25], ["Sb", "4b", 0.5, 0.5, 0.5], ["O", "24e", 0.2651, 0, 0]], "relaxed_in": "r²SCAN", "starting_structure": "a guess, made by putting other elements into another crystal's structure, with its cell estimated from like compounds, by learned potentials and a fit to DFT's volumes"}, "values": {"unscreened_plasma_energy_of_free_electrons_eV": null, "lowest_plasmon_eV": null, "interband_onset_eV": 0.45, "reflectance_percent": {"450 nm": 14, "550 nm": 14, "633 nm": 15, "650 nm": 15}, "permittivity_at_633_nm": {"ε1": 4.7, "ε2": 1.3}, "interband_ε2": {"0.5 eV": 1.5, "0.75 eV": 2.1, "1 eV": 1.8, "1.25 eV": 1.6, "1.5 eV": 1.5, "2 eV": 1.3, "3 eV": 1.3, "5 eV": 2.1}, "colour_CIELAB": {"L*": 45, "a*": 0, "b*": 0, "C*": 0}, "sunlight_absorbed_by_an_opaque_piece_percent": 85, "daylight_through_a_10_nm_film_percent": 84, "absorption_of_a_small_sphere_in_water_um2_per_um3": {"400 to 700 nm": 4.8, "700 to 1350 nm": 3.1}, "mean_interband_ε2_from_800_to_2500_nm": 1.8}, "ground_state": {"method": "r²SCAN", "program": "dft", "energy_above_hull_meV_per_atom": 0, "magnetic_order": "none"}, "notes_on_the_results": {"notes": ["In this method it is a semimetal, whose few free carriers depend on how the Fermi level is smeared. Their plasma energy comes out about 0.4 eV, which is too rough to count as a value, and the plasmon gets none either.", "Up to 8 eV, the mean ε₂ of the transitions between bands has local peaks of 2.1 at 0.7 eV, 3.6 at 5.4 eV and 3.9 at 6.2 eV. It first reaches 1 at 0.45 eV.", "Between 0.5 and 5 eV, a small sphere of it in water absorbs with its most prominent peak at 3.40 eV, where its cross-section for each volume is 8.1 μm² per μm³ and ε is 4.5 + 1.5i. By 5 eV that cross-section has risen further, to 12. The sphere's plasmon needs ε₁ near −3.5 and a small ε₂.", "The remaining notes are on the crystal's structure and ground state.", "The ground state's bands, in r²SCAN, touch or overlap only slightly, and that functional can close a real gap."]}, "run_times": {"this_property": ["r²SCAN single point with independent-particle optics (10 atoms, 7×7×7 k-mesh, 58 empty bands, k·p interpolation between the k-points): 9.4 min on 4 vCPUs (Intel Xeon)."]}}